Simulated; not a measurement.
{"formula": "Pt2Si", "space_group": "I4/mmm", "property": "relaxed structure and formation energy", "method": {"name": "r²SCAN", "program": "our DFT code", "known_error": "On alloys and other crystals with few anions or none in our tests, it missed measured formation enthalpies by 0.05 eV per atom and volumes by 1.5% on average."}, "notes": ["A learned potential took the relaxation's first steps, and DFT finished it. No distortion of lower symmetry was looked for, except any that an order of spins or orbitals brings, so the crystal may be unstable against one.", "The values with spin–orbit coupling rest on a further run, with no atom moved. All the others leave it out. In our tests on six compounds, our DFT code and VASP differed by 0.01 eV per atom on average in the coupling's effect on the formation energy.", "The hull is built from a list of measured and predicted phases of these elements, in the same method. Most of those were relaxed by a learned potential and then loosely by DFT, which in a few left the potential's cell as it was.", "In our tests the cohesive energies of 22 transition metals missed by 0.4 eV per atom on average, and a compound carries its elements' errors in proportion.", "The states at the Fermi level are averaged over about 0.1 eV.", "The formation energy is relative to fcc Pt and diamond Si."], "values": {"formation_energy_eV_per_atom": -0.769, "energy_above_hull_meV_per_atom": 0, "cohesive_energy_eV_per_atom": 6.11, "band_gap_eV": 0.0, "states_at_fermi_level_per_eV_per_atom": 0.23, "unenhanced_sommerfeld_coefficient_mJ_per_K2_per_mol_of_atoms": 0.55, "density_g_per_cm3": 14.99, "volume_Å3_per_atom": 15.44, "magnetic_order": "none", "formation_energy_with_spin_orbit_eV_per_atom": -0.733, "band_gap_with_spin_orbit_eV": 0.0, "states_at_fermi_level_with_spin_orbit_per_eV_per_atom": 0.25, "dimensions_of_bonding": 3, "is_polar": false, "nearest_neighbours_Å": {"Pt–Si": 2.47}, "neighbours": {"Pt": "4 Si at 2.47 Å and 6 Pt (4 at 2.79 and 2 at 2.98 Å)", "Si": "8 Pt at 2.47 Å [cube]"}, "shortest_distances_of_other_pairs_Å": {"Si–Si": 3.95}, "lowest_mixture_of_other_formulas": [{"formula": "Pt12Si5", "space_group": "P4/n", "share_of_atoms": 0.756, "formation_energy_eV_per_atom": -0.612, "structure_is_from": "the Materials Project"}, {"formula": "Pt6Si5", "space_group": "P2_1/m", "share_of_atoms": 0.244, "formation_energy_eV_per_atom": -0.713, "structure_is_from": "the Materials Project"}], "energy_above_that_mixture_meV_per_atom": -133}, "measured": ["Measured at an unlisted temperature: a = 3.948 Å and c = 5.963 Å (Zeitschrift für Metallkunde 69, 524, 1978; COD 1539010). The relaxed volume is 0.3% smaller.", "The measured enthalpy of formation is −0.64 eV per atom, at 298 K, taken here to be of the form with space group I4/mmm (quoted by Beckstein et al., arXiv:cond-mat/0008200, 2000).", "A measured enthalpy of formation is usually for about 298 K, and from the elements in their standard states. It includes zero-point motion and the heat that the compound and its elements take up from 0 K, which a calculated formation energy leaves out.", "Measured: density 15.196 g/cm³ (α, ZrH2 type, at 34 at.% Si, X-ray density).", "Measured: formation enthalpy -0.737 eV/atom (298 K).", "Measured: formation enthalpy -190 kJ/mol (298.15 K, calorimetry).", "Measured: formation enthalpy -190 kJ/mol, or -0.64 eV/atom (298.15 K, calorimetry).", "Measured: volume 15.49 Å³/atom (diffraction)."], "structure": {"cell": {"a": 3.945, "c": 5.952}, "sites": [["Pt", "4d", 0, 0.5, 0.25], ["Si", "2a", 0, 0, 0]], "relaxed_in": "r²SCAN", "before_relaxation": {"source": "a measured one from the Crystallography Open Database", "space_group": "I4/mmm", "cell": {"a": 3.948, "c": 5.963}, "sites": [["Pt", "4d", 0, 0.5, 0.25], ["Si", "2a", 0, 0, 0]]}}, "notes_on_the_results": {"notes": ["Learned potentials relaxed some other structures of this formula and put them higher, and DFT didn't calculate them. The nearest are in space groups P-62m, Pnma and P6_3/mmc, and are estimated to lie about 110, 115 and 310 meV per atom higher.", "The relaxed crystal is itself among the listed phases, one from the Materials Project, and the Materials Project or the COD lists a sample in its space group.", "No lower state came from starting with parallel spins."]}, "run_times": {"relaxation_and_ground_state": ["Our DFT code, r²SCAN single point, 4 runs (3 atoms): from 3 s (9×9×9 k-mesh, light settings) to 12 s (9×9×9 k-mesh, spin-polarised, light settings) on 4 vCPUs (Intel Xeon), summing to 23 s.", "Our DFT code, r²SCAN relaxation (3 atoms, 800 k-points, 8 steps): 24 s on 4 vCPUs (AMD EPYC).", "Our DFT code, r²SCAN relaxation (3 atoms, 17×17×17 k-mesh, 7 steps): 19 s on 16 vCPUs (Intel Xeon).", "Our DFT code, r²SCAN single point with band energies (3 atoms, 10×10×10 k-mesh, bands at 424 k-points): 5 s on 4 vCPUs (Intel Xeon).", "Our DFT code, r²SCAN single point with density of states (3 atoms, 15×15×15 k-mesh): 10 s on 4 vCPUs (Intel Xeon).", "Our DFT code, r²SCAN+SOC single point with density of states (3 atoms, 15×15×15 k-mesh): 25 s on 16 vCPUs (AMD EPYC).", "Together these used 16 vCPU-minutes."]}}